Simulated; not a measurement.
{"film": "amorphous In–Ga–Zn oxide (In:Ga:Zn = 3:1:2)", "defect": "one added H", "series": "Added H atoms in amorphous In–Ga–Zn oxide (In:Ga:Zn = 3:1:2), from site to site", "method": "Plane-wave PAW DFT in our DFT code, at the one k-point (¼, ¼, ¼) and at the film's own fixed lattice. r²SCAN found the structures, with the middle of a smooth cutoff at 330 eV in the searches and then at 540 eV. HSE06, DD-PBE0 and HISS are single points at those structures, at 510 eV. DD-PBE0 has 1/ε∞ = 0.26 of exact exchange, by the film's calculated ε∞, and HISS is a double range-separated hybrid. An even number of electrons was relaxed without spin, and then tested for a lower magnetic state in r²SCAN, but in the hybrids only at saddles with a narrow gap. \"HSE06, relaxed\" is no single point, but has each structure converged again in HSE06. At each charge DFT relaxed starting structures about the site, and for a full shell that stayed there a learned potential proposed more. The lowest form at the site was taken, which needn't be the lowest in the cell. Where hops were searched, it then settled, step by step, into any lower minimum that it reaches with its electrons kept, either over less than 0.2 eV or, if that minimum is no hop away, by a way no higher than its lowest hop. Values are for the settled form unless they say otherwise. H was searched throughout one sphere, of radius 3.5 Å about an O, so its forms lie at different places. At +1 it's a hydroxyl. At −1 it was searched as H⁻ on metal, and separately as a hydroxyl beside two electrons that metals trap within 4.2 Å of the H, and a level takes the lower of those in each method unless it says otherwise. That second search mostly began by drawing two metals together as the O between them made way. It had no learned potential, hops or settling, so how fast its form arises is unknown, and charge 0 wasn't started from it. A hop moves an O or H by over 1.5 Å to another site, or changes what an H is bonded to. It keeps any trapped electrons at every minimum and saddle on its way, and in r²SCAN has a barrier back of at least 0.15 eV. Its barrier is r²SCAN's highest saddle over the start, with no zero-point energy or correction for images. Where it has several, those within 0.1 eV of that one were tested too, and some lower ones, as where its prefactor is large. Its rate adds the waiting time over any of them that lengthens the wait by a quarter or more in some method. An untested one may still be the slowest. A rate is along that one way, and counts no time in any minimum but the start. A hop's end may fall further. A single hop may be undone, so these aren't the activation energies of diffusion. Climbing-image nudged elastic bands (NEBs) ran towards the likeliest neighbouring minima. A saddle was sought at each hump, and any that converged was relaxed down both sides, until saddles, or NEBs with no hump, joined the two ends, or a few rounds had run. The lowest hops found are given, with each sort of end in turn. Rates are from harmonic transition-state theory with quantum modes and no thermal expansion, times Skodje and Truhlar's tunnelling factor for a parabolic barrier. A prefactor is one saddle's rate divided by exp(−barrier/kT), so it includes the zero-point energy, which the barrier leaves out. Every method's rate has r²SCAN's prefactor, in which any other mode within 15 cm⁻¹ of zero counts as 15. The modes are the whole cell's, at the lower cutoff. Structures and charges are r²SCAN's. In, Ga and Zn count as bonded to O within 2.65, 2.35 and 2.5 Å, and to H within 2.45, 2.2 and 2.25. A bond to O is broken or made if it passes that by 0.15 Å on both sides. Coordinates are in Å from the O, the vacant site, the H or the middle of two H.", "film's_making": "The film is modelled by 7 cubic, periodic and stoichiometric cells of 168 atoms, with no surface and no hydrogen of their own. A learned potential cooled each from a melt, at 10 K/ps from 1,900 to 700 K, at no pressure. 1 more of this film's cells was dropped for beginning to crystallise. r²SCAN relaxed the cells to zero pressure, though a cube keeps a shear stress of about 1 GPa, and aged them: it put a vacancy (neutral, and +2) or a proton at each O, or a hydride beside each metal atom, relaxed, undid that and relaxed again, and kept any form that was over 0.04 eV lower with no O–O or metal–metal bond. A wider search can still find lower ones. A sputtered or ALD film isn't made so, and its structure may differ.", "known_errors": "At 34 sites r²SCAN's search was repeated with twice the effort and another seed. Of their 50 lowest barriers, 37 stayed within 0.05 eV. The rest moved by a median of 24%, and three several-fold, mostly as the defect began in another form. At the full cutoff and with opposite finite differences, 12 hops' r²SCAN prefactors moved by 0.08 of a decade (root mean square; 20%), but the harmonic approximation itself wasn't tested. Converged again in cells eight times as large, in r²SCAN at the lower cutoff, 61 barriers moved by 0.10 eV (root mean square; 12% of their mean), and most where the defect rearranges the film widely. Nine more had saddles whose filled level lay over r²SCAN's conduction edge or within 0.3 eV of it, and at least four of those ionised. Even with their electrons kept at the defect, the nine fell by 25% on average (17% in HSE06 at those structures), and two by over 75%. At the same structures, 31 r²SCAN barriers differed in VASP by 0.05 eV (root mean square; 6%). Against the RPA at the same structures, 36 barriers of defects with H were on average 12% lower in r²SCAN, and 7 to 8% in HSE06 and DD-PBE0, while HISS's scattered by 12%. For 24 of bare vacancies, the root mean square difference was 5% in HSE06 and DD-PBE0, 10% in r²SCAN and 14% in HISS. ", "lab_check": "We found no measurement of single hops in a film, or of H⁻'s, so only H⁺'s long-range diffusion was tested. For H⁺ in crystalline In₂O₃, HSE06's diffusivity at 450 °C was 6 times the measured one, within our bar of 30 times, but its activation energy was 44% (0.21 eV) too high, which misses our bar of 25%. In amorphous InGaZnO₄, HSE06's diffusivity (a geometric mean of eight cells) was off from four measured ones by a factor of 12 (from the logarithms' root mean square), within the bar of 30, being about 12 times too low at 100 °C and 19 times too high at 400. Its activation energy was 54% (0.44 eV) over the slope through those four, which misses the bar of 25%, and the other methods' were 46 to 68% over. The search was widened after the first comparison, in which HSE06 had a factor of 14 and 61%. The four are from one study, by way of a later paper's figure, of films rich in H whose ratio we took to be 1:1:1, and don't lie on one line: deuterium's slope up to 200 °C is 0.89 eV, and H's from 300 °C is 1.29. In crystalline ZnO, where we set no bar as measured slopes disagree, HSE06's diffusivity at 300 °C was about 85 times two measured ones, which traps may lower. Models of films' anneals and transistors' drift that were built on like calculations have missed their tests against measurements.", "cell": {"atoms": "In36 Ga12 Zn24 O96", "side_Å": 12.87, "film's_density_g/cm³": 6.19}, "site": "cell 2, site 143, an O that was chosen at random, apart from its cell's others", "charges": [{"charge": "+1", "start": {"hydrogen_is": "a hydroxyl", "hydrogen": [{"nearest_O_Å": 0.975, "next_O_Å": 2.16, "between_those_O_Å": 2.72, "nearest_O's_metals": "Zn at 1.94 Å (4 O), Zn at 2.11 Å (4 O), In at 2.30 Å (6 O)", "Bader_charge_e": 0.59}]}, "search": "32 relaxations at neighbouring places, 53 NEBs and 62 saddles", "hops": [{"hop": "the proton moves to another O", "saddles_on_the_way": 1, "H_moves_Å": [1.38], "film's_change": {"furthest_move": "In by 0.46 Å", "bonds_made": "1 In–O"}, "saddle": {"its_unstable_mode_moves_most": "H", "hydrogen": [{"nearest_O_Å": 1.224, "next_O_Å": 1.28, "between_those_O_Å": 2.48, "nearest_O's_metals": "Zn at 2.04 Å (4 O), In at 2.19 Å (5 O), In at 2.24 Å (5 O)", "Bader_charge_e": 0.6}], "atoms_within_3.5_Å_of_the_moving_H_xyz": "H 0.00 0.00 0.00; O 0.55 0.58 -0.93; O -0.72 -0.80 0.70; Zn 0.09 -2.14 -0.37; Zn -1.38 0.83 -1.54; O -2.08 1.46 0.17; Zn 0.22 -1.36 2.44; O 0.57 2.41 1.43; O 2.03 -0.72 1.96; O 1.90 -2.10 -1.05; In 1.59 2.52 -0.48; In 1.98 -0.36 -2.29; In -2.99 -0.56 0.49; Zn 2.01 1.26 2.05; In -1.31 1.69 2.31; O -1.15 -2.65 -1.80; O -2.90 -0.46 -1.73; O -0.35 0.18 3.46", "imaginary_wavenumber_cm⁻¹": 1171}, "end": {"hydrogen_is": "a hydroxyl", "hydrogen": [{"nearest_O_Å": 0.974, "next_O_Å": 2.3, "between_those_O_Å": 3.07, "nearest_O's_metals": "Zn at 2.08 Å (4 O), In at 2.20 Å (5 O), In at 2.41 Å (6 O)", "Bader_charge_e": 0.59}]}, "end_over_the_start_eV": {"r²SCAN": 0.09, "HSE06": 0.12, "DD-PBE0": 0.12, "HISS": 0.13, "HSE06, relaxed": 0.13}, "barrier_eV": {"r²SCAN": 0.46, "HSE06": 0.51, "DD-PBE0": 0.52, "HISS": 0.6, "HSE06, relaxed": 0.51}, "barrier's_range_across_methods": {"eV": 0.14, "percent_of_their_mean": 27}, "zero-point_change_eV": -0.13, "rates": {"100 °C": {"prefactor_THz": 460.0, "log10_of_the_rate_per_second": {"r²SCAN": 8.4, "HSE06": 7.7, "DD-PBE0": 7.6, "HISS": 6.5, "HSE06, relaxed": 7.7}, "range_in_decades": 1.9, "H's_rate_over_D's": 6.5}, "250 °C": {"prefactor_THz": 92.0, "log10_of_the_rate_per_second": {"r²SCAN": 9.5, "HSE06": 9.0, "DD-PBE0": 8.9, "HISS": 8.1, "HSE06, relaxed": 9.0}, "range_in_decades": 1.4, "H's_rate_over_D's": 3.5}, "400 °C": {"prefactor_THz": 43.0, "log10_of_the_rate_per_second": {"r²SCAN": 10.2, "HSE06": 9.8, "DD-PBE0": 9.7, "HISS": 9.1, "HSE06, relaxed": 9.8}, "range_in_decades": 1.1, "H's_rate_over_D's": 2.6}}}, {"hop": "the proton moves to another O", "saddles_on_the_way": 2, "H_moves_Å": [3.73], "film's_change": {"furthest_move": "O by 0.57 Å", "move_over_0.5_Å": "1 O and 1 Zn", "bonds_broken": "1 Zn–O", "bonds_made": "1 Zn–O"}, "saddle": {"its_unstable_mode_moves_most": "H", "hydrogen": [{"nearest_O_Å": 1.251, "next_O_Å": 1.26, "between_those_O_Å": 2.44, "nearest_O's_metals": "Zn at 2.00 Å (4 O), In at 2.16 Å (6 O), In at 2.34 Å (6 O)", "Bader_charge_e": 0.59}], "atoms_within_3.5_Å_of_the_moving_H_xyz": "H 0.00 0.00 0.00; O 0.61 -0.52 0.96; O -0.08 0.81 -0.96; Zn 1.51 1.18 0.40; In 1.06 -2.40 0.02; Zn 1.16 0.49 -2.44; O -1.13 -2.49 -0.71; O 1.50 -1.58 -1.90; O 0.74 2.63 1.35; In -1.98 1.75 -1.57; In -0.84 -1.63 -2.59; O -2.54 -0.29 -1.96; O -3.08 0.08 1.30; In 0.22 -1.45 3.08", "imaginary_wavenumber_cm⁻¹": 1281}, "end": {"hydrogen_is": "a hydroxyl", "hydrogen": [{"nearest_O_Å": 0.973, "next_O_Å": 2.5, "between_those_O_Å": 3.06, "nearest_O's_metals": "Zn at 2.09 Å (4 O), In at 2.24 Å (6 O), In at 2.33 Å (6 O)", "Bader_charge_e": 0.58}]}, "end_over_the_start_eV": {"r²SCAN": -0.13, "HSE06": -0.09, "DD-PBE0": -0.09, "HISS": -0.08, "HSE06, relaxed": -0.09}, "barrier_eV": {"r²SCAN": 0.54, "HSE06": 0.59, "DD-PBE0": 0.61, "HISS": 0.72, "HSE06, relaxed": 0.59}, "barrier's_range_across_methods": {"eV": 0.19, "percent_of_their_mean": 31}, "zero-point_change_eV": -0.14, "rates": {"100 °C": {"prefactor_THz": 1700.0, "log10_of_the_rate_per_second": {"r²SCAN": 8.0, "HSE06": 7.2, "DD-PBE0": 7.0, "HISS": 5.5, "HSE06, relaxed": 7.2}, "range_in_decades": 2.5, "H's_rate_over_D's": 8.0}, "250 °C": {"prefactor_THz": 270.0, "log10_of_the_rate_per_second": {"r²SCAN": 9.3, "HSE06": 8.7, "DD-PBE0": 8.6, "HISS": 7.5, "HSE06, relaxed": 8.7}, "range_in_decades": 1.8, "H's_rate_over_D's": 3.7}, "400 °C": {"prefactor_THz": 120.0, "log10_of_the_rate_per_second": {"r²SCAN": 10.1, "HSE06": 9.6, "DD-PBE0": 9.5, "HISS": 8.7, "HSE06, relaxed": 9.7}, "range_in_decades": 1.4, "H's_rate_over_D's": 2.7}}}, {"hop": "the proton moves to another O", "saddles_on_the_way": 3, "H_moves_Å": [4.08], "film's_change": {"furthest_move": "Ga by 0.86 Å", "move_over_0.5_Å": "1 Ga, 3 O, 2 Zn and 1 In", "bonds_broken": "1 In–O, 1 Ga–O and 3 Zn–O", "bonds_made": "1 In–O, 1 Ga–O and 2 Zn–O"}, "saddle": {"its_unstable_mode_moves_most": "H", "hydrogen": [{"nearest_O_Å": 1.238, "next_O_Å": 1.26, "between_those_O_Å": 2.49, "nearest_O's_metals": "Zn at 1.98 Å (5 O), Zn at 1.99 Å (4 O), In at 2.26 Å (6 O)", "Bader_charge_e": 0.6}], "atoms_within_3.5_Å_of_the_moving_H_xyz": "H 0.00 0.00 0.00; O 0.40 1.10 -0.40; O -0.36 -1.20 0.19; In -0.20 -1.25 -1.93; O -2.09 0.14 -1.36; Zn 1.83 1.41 0.94; O 2.08 -1.27 -1.24; Zn 1.70 1.04 -1.89; In 1.77 -2.02 0.75; O 1.95 -0.24 2.01; In -1.51 2.16 -0.98; In -2.60 -1.05 0.44; O 0.52 0.21 -3.29; O -2.63 0.55 2.04", "imaginary_wavenumber_cm⁻¹": 1123}, "end": {"hydrogen_is": "a hydroxyl", "hydrogen": [{"nearest_O_Å": 0.971, "next_O_Å": 2.45, "between_those_O_Å": 3.15, "nearest_O's_metals": "In at 2.21 Å (6 O), In at 2.23 Å (6 O)", "Bader_charge_e": 0.57}]}, "end_over_the_start_eV": {"r²SCAN": 0.15, "HSE06": 0.13, "DD-PBE0": 0.12, "HISS": 0.04, "HSE06, relaxed": 0.12}, "barrier_eV": {"r²SCAN": 0.62, "HSE06": 0.7, "DD-PBE0": 0.72, "HISS": 0.85, "HSE06, relaxed": 0.7}, "barrier's_range_across_methods": {"eV": 0.23, "percent_of_their_mean": 32}, "zero-point_change_eV": -0.15, "rates": {"100 °C": {"prefactor_THz": 3200.0, "log10_of_the_rate_per_second": {"r²SCAN": 7.2, "HSE06": 6.0, "DD-PBE0": 5.8, "HISS": 4.0, "HSE06, relaxed": 6.0}, "range_in_decades": 3.2, "H's_rate_over_D's": 6.1}, "250 °C": {"prefactor_THz": 650.0, "log10_of_the_rate_per_second": {"r²SCAN": 8.8, "HSE06": 8.0, "DD-PBE0": 7.9, "HISS": 6.6, "HSE06, relaxed": 8.0}, "range_in_decades": 2.3, "H's_rate_over_D's": 3.4}, "400 °C": {"prefactor_THz": 300.0, "log10_of_the_rate_per_second": {"r²SCAN": 9.8, "HSE06": 9.2, "DD-PBE0": 9.1, "HISS": 8.1, "HSE06, relaxed": 9.2}, "range_in_decades": 1.8, "H's_rate_over_D's": 2.6}}}]}, {"charge": "−1", "start": {"hydrogen_is": "H on metal", "hydrogen": [{"nearest_O_Å": 2.351, "its_metals": "In at 1.78 Å (5 O), In at 1.96 Å (5 O)", "Bader_charge_e": -0.44}]}, "search": "22 relaxations at neighbouring places, 11 NEBs and 18 saddles", "ionising": "It can give electrons to the conduction band, as it becomes a hydroxyl. In r²SCAN the lowest such way found has its top 1.05 eV over the start. That is only an upper bound, and has no rate, since the band lies well over its true edge at this k-point. That way is lower than any hop that was found at this charge, so in r²SCAN it would probably ionise first.", "hops": [{"hop": "from H on metal to a hydroxyl", "saddles_on_the_way": 1, "H_moves_Å": [1.98], "film's_change": {"furthest_move": "In by 0.40 Å", "bonds_broken": "1 In–O"}, "saddle": {"its_unstable_mode_moves_most": "H", "hydrogen": [{"nearest_O_Å": 1.441, "next_O_Å": 2.52, "between_those_O_Å": 2.97, "nearest_O's_metals": "Zn at 1.91 Å (4 O), Zn at 1.96 Å (4 O), In at 2.10 Å (6 O)", "its_metals": "In at 1.87 Å (4 O), In at 2.17 Å (5 O)", "Bader_charge_e": -0.08}], "atoms_within_3.5_Å_of_the_moving_H_xyz": "H 0.00 0.00 0.00; O -1.23 -0.73 0.15; In 1.38 -1.19 -0.40; In 0.36 2.14 0.02; Zn -2.21 0.81 -0.43; O -0.93 1.41 -1.87; O 1.02 -1.57 1.84; O -1.60 2.13 0.86; In -1.56 -1.33 2.13; Zn -1.54 -2.49 -0.67; O 1.46 1.76 2.00; O 1.71 -0.45 -2.47; O 0.30 -3.01 -0.83; O 2.38 2.33 -0.60; O -0.96 0.24 3.34", "imaginary_wavenumber_cm⁻¹": 1296}, "end": {"hydrogen_is": "a hydroxyl", "hydrogen": [{"nearest_O_Å": 0.983, "next_O_Å": 2.56, "between_those_O_Å": 2.92, "nearest_O's_metals": "Zn at 1.96 Å (4 O), Zn at 2.02 Å (4 O), In at 2.17 Å (5 O)", "Bader_charge_e": 0.47}], "trapped_electrons": {"of_the_highest_filled_level": "In with 4 O has 17% (and gains 0.67 e), In with 5 O has 4% (and gains 0.11 e)", "closest_of_those_metals": "In–In at 3.57 Å, against 3.50 in the perfect film"}}, "end_over_the_start_eV": {"r²SCAN": 0.37, "HSE06": 0.38, "DD-PBE0": 0.44, "HISS": 0.75, "HSE06, relaxed": 0.33}, "barrier_eV": {"r²SCAN": 1.12, "HSE06": 1.19, "DD-PBE0": 1.23, "HISS": 1.47, "HSE06, relaxed": 1.19}, "barrier's_range_across_methods": {"eV": 0.35, "percent_of_their_mean": 28}, "zero-point_change_eV": -0.08, "rates": {"100 °C": {"prefactor_THz": 1200.0, "log10_of_the_rate_per_second": {"HSE06": -1.0, "DD-PBE0": -1.5, "HISS": -4.8, "HSE06, relaxed": -1.0}, "range_in_decades": 3.7, "H's_rate_over_D's": 4.2}, "250 °C": {"prefactor_THz": 350.0, "log10_of_the_rate_per_second": {"HSE06": 3.1, "DD-PBE0": 2.7, "HISS": 0.4, "HSE06, relaxed": 3.1}, "range_in_decades": 2.7, "H's_rate_over_D's": 2.3}, "400 °C": {"prefactor_THz": 220.0, "log10_of_the_rate_per_second": {"HSE06": 5.4, "DD-PBE0": 5.2, "HISS": 3.4, "HSE06, relaxed": 5.4}, "range_in_decades": 2.1, "H's_rate_over_D's": 1.9}}, "notes": ["At the saddle, in r²SCAN, the highest filled level lies over the conduction edge or within 0.3 eV of it, so in a larger cell the band may take its electrons.", "At the end, in r²SCAN, HSE06, HISS and relaxed HSE06, the highest filled level lies over the conduction edge or within 0.3 eV of it, so in a larger cell the band may take its electrons."]}, {"hop": "H moves among the metals", "saddles_on_the_way": 1, "H_moves_Å": [2.98], "film's_change": {"furthest_move": "O by 1.68 Å", "move_over_0.5_Å": "5 O and 1 Zn", "bonds_broken": "2 In–O and 3 Zn–O", "bonds_made": "1 In–O, 1 Ga–O and 1 Zn–O"}, "saddle": {"its_unstable_mode_moves_most": "H", "hydrogen": [{"nearest_O_Å": 2.521, "its_metals": "In at 2.13 Å (5 O), In at 2.26 Å (5 O), In at 2.28 Å (5 O)", "Bader_charge_e": -0.51}], "atoms_within_3.5_Å_of_the_moving_H_xyz": "H 0.00 0.00 0.00; In 1.86 1.03 0.00; In -1.00 1.56 -1.30; In -0.24 -0.88 2.10; O 0.24 2.49 0.28; O -0.36 -2.46 0.57; In -0.18 -2.10 -1.63; O 1.00 1.52 -2.00; O 2.55 -0.94 0.40; O -2.23 -0.51 1.89; O -2.25 -1.57 -1.27; O -2.92 1.34 -0.46; Zn -0.13 2.62 2.15", "imaginary_wavenumber_cm⁻¹": 311}, "end": {"hydrogen_is": "H on metal", "hydrogen": [{"nearest_O_Å": 2.432, "its_metals": "In at 1.83 Å (5 O), Zn at 1.99 Å (4 O), In at 2.14 Å (5 O)", "Bader_charge_e": -0.48}]}, "end_over_the_start_eV": {"r²SCAN": 0.34, "HSE06": 0.29, "DD-PBE0": 0.3, "HISS": 0.3, "HSE06, relaxed": 0.29}, "barrier_eV": {"r²SCAN": 1.4, "HSE06": 1.43, "DD-PBE0": 1.43, "HISS": 1.52, "HSE06, relaxed": 1.43}, "barrier's_range_across_methods": {"eV": 0.13, "percent_of_their_mean": 9}, "zero-point_change_eV": -0.08, "rates": {"100 °C": {"prefactor_THz": 94.0, "log10_of_the_rate_per_second": {"r²SCAN": -4.9, "HSE06": -5.3, "DD-PBE0": -5.4, "HISS": -6.6, "HSE06, relaxed": -5.4}, "range_in_decades": 1.7, "H's_rate_over_D's": 2.0}, "250 °C": {"prefactor_THz": 60.0, "log10_of_the_rate_per_second": {"r²SCAN": 0.3, "HSE06": 0.0, "DD-PBE0": 0.0, "HISS": -0.9, "HSE06, relaxed": 0.0}, "range_in_decades": 1.2, "H's_rate_over_D's": 1.7}, "400 °C": {"prefactor_THz": 49.0, "log10_of_the_rate_per_second": {"r²SCAN": 3.2, "HSE06": 3.0, "DD-PBE0": 3.0, "HISS": 2.3, "HSE06, relaxed": 3.0}, "range_in_decades": 0.9, "H's_rate_over_D's": 1.5}}}]}], "note_on_the_runs": "A run of rough relaxations has up to four, with the time of all and the steps of the longest.", "run_times": ["rough r²SCAN relaxations of a search, in our DFT code, 15 runs (169 atoms): 98 to 765 s each on 8 vCPUs (AMD EPYC).", "rough r²SCAN bands, with their saddles and descents, in our DFT code, 64 runs (169 atoms): 89 to 3,599 s each on 8 vCPUs (AMD EPYC, Intel Xeon).", "r²SCAN saddle search and single point, in our DFT code, 6 runs (169 atoms): 231 to 488 s each on 8 vCPUs (AMD EPYC).", "single points in HSE06, DD-PBE0, HISS, with the search for lower states, in our DFT code, 10 runs (169 atoms): 38 to 103 s each on one H200.", "HSE06 saddle search and single point, in our DFT code, 5 runs (169 atoms): 29 to 43 s each on one H200.", "r²SCAN relaxation and single point, in our DFT code, 5 runs (169 atoms): 211 to 297 s each on 8 vCPUs (AMD EPYC).", "HSE06 relaxation and single point, in our DFT code, 5 runs (169 atoms): 21 to 33 s each on one H200.", "the whole cell's rough r²SCAN force constants, by finite differences, in our DFT code, 7 runs (169 atoms): 168 to 250 s each on one H200.", "the whole cell's rough r²SCAN force constants, by finite differences, in our DFT code (169 atoms): 179 s on one H100.", "single points in r²SCAN, HSE06, DD-PBE0, HISS, with the search for lower states, in our DFT code, 2 runs (169 atoms): 40 to 71 s each on one H100."]}